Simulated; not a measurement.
{"formula": "Sn2WF8", "space_group": "C2/m", "property": "magnetic ordering temperature, exchange couplings and magnons", "method": {"name": "r²SCAN+U+rVV10 (U = 3 eV on W) fit to collinear orders' energies, with a classical Monte Carlo", "program": "The DFT code and UppASD 6.0.2", "known_error": "On oxides and fluorides with a U it was mostly too low, and came within a quarter of the measured ordering temperature for 7 of 9 in our first test but only 1 of 11 in a second, where it gave 0.1 to 2 times the measured one, and it was far too high for a ferromagnetic iodide."}, "notes": ["These values belong to the calculated collinear order, which may well not be the real one, and another order would have others.", "The couplings are from the energies of collinear orders, with the relaxed crystal held. 10 runs were made, in cells of up to 22 atoms. The k-meshes have 30 to 36 points.", "The model leaves out anisotropy, which can hold a collinear order against a small gain.", "The Curie–Weiss temperature is much rougher than an ordering temperature, and can have the wrong sign where couplings compete.", "A coupling's neighbours are the number of such pairs that an atom of its first site has, on average.", "With the same couplings, quantum spins S would have mean-field and Curie–Weiss temperatures (S + 1)/S times as large as these classical ones.", "With a U the couplings and magnons may still be too strong. Classical spins order too low, which can hide that in the temperature.", "The values leave out spin–orbit coupling.", "The remaining notes are on the crystal's structure and ground state.", "The magnetic orders were compared without spin–orbit coupling, which is strong on W, and can change which is lowest.", "r²SCAN+U+rVV10 can choose the wrong magnetic order, or give one to a crystal that really has none."], "caution": "Some of these results are doubtful; see the notes after them.", "structure": {"cell": {"a": 9.408, "b": 7.469, "c": 5.381, "beta": 106.75}, "sites": [["Sn", "4i", 0.3607, 0, 0.6983], ["W", "2a", 0, 0, 0], ["F", "4i", 0.118, 0, 0.7549], ["F", "4i", 0.3948, 0, 0.1004], ["F", "8j", 0.1236, 0.1962, 0.2049]], "relaxed_in": "r²SCAN+U+rVV10 (U = 3 eV on W)", "starting_structure": "a calculated one from the Alexandria database"}, "values": {"curie_temperature_K": null, "mean_field_temperature_K": null, "curie_weiss_temperature_K": 0.21, "model_keeps_the_order": false, "magnon_bandwidth_meV": null, "mean_spins_with_what_they_induce_μB": {"W": 2.0}, "chief_couplings": [{"pair": "W–W", "distance_Å": 5.38, "neighbours": 2, "J_meV": 0.06}, {"pair": "W–W", "distance_Å": 6.01, "neighbours": 4, "J_meV": 0.0}, {"pair": "W–W", "distance_Å": 7.1, "neighbours": 4, "J_meV": -0.03}, {"pair": "W–W", "distance_Å": 7.47, "neighbours": 2, "J_meV": 0.01}, {"pair": "W–W", "distance_Å": 9.21, "neighbours": 4, "J_meV": 0.0}]}, "ground_state": {"method": "r²SCAN+U+rVV10", "program": "dft", "energy_above_hull_meV_per_atom": 9, "magnetic_order": "ferromagnetic", "kind_of_order_is_decided_in_this_method": false}, "notes_on_the_results": {"notes": ["They are fitted to E = −Σ J e·e over pairs of unit vectors, so a positive J favours parallel spins. There are 5 couplings, out to 9.2 Å, which take in those of longer bonds. The fit has no separate term for one bond within that reach, at 8.92 Å, so its coupling is either missing or taken in by others. They have as many terms as there are energies, so nothing tests the fit. One of the orders lies 0.09 meV per spin below the calculated order.", "All of one atom's couplings add up to: W +0.05 meV.", "Cooled in UppASD, the model ends in another collinear order, 0.09 meV per spin below this order. That gain is 77.2% of the cooled state's energy. In that state the W–W pairs at 6.01 Å that are parallel in this order have a mean cosine of −1.00, and the W–W pairs at 7.10 Å that are parallel in this order have a mean cosine of −1.00.", "In a classical Monte Carlo (UppASD) the cooled state orders at 0.64 K, against 0.92 K in mean field. Since that state isn't the collinear order that was calculated, neither of its temperatures is given as a value.", "The remaining notes are on the crystal's structure and ground state.", "The lowest calculated mixture of competing phases rests on the fitted energy of W, with which that metal's compounds are usually off by 0.1 eV for each of its atoms, and seldom by over 0.3. Alloys and other metal-rich compounds of W are left out in r²SCAN+U+rVV10, and one of them might lower the mixture.", "The magnetic order is undecided, since the lowest states are too close to rank with confidence.", "The gap depends on the order: in r²SCAN+U+rVV10 and on the same k-points, another state, with opposed spins and no net moment, has a gap that is 0.09 eV wider.", "The gap in r²SCAN+U+rVV10 may be too narrow, but a U on Mo or W can also open a gap in a crystal that is really a metal."]}, "run_times": {"this_property": ["r²SCAN+U+rVV10 single point, 10 runs (22 atoms, spin-polarised): from 9 s (30 k-points) to 13 s (32 k-points) on 16 vCPUs (AMD EPYC), summing to 1.8 min.", "UppASD, classical Heisenberg Monte Carlo temperature scan with the model's ground state (1 spin and 8 couplings per cell, supercells of some thousands of spins): 30 s on 16 vCPUs (AMD EPYC).", "Together these used 37 vCPU-minutes."]}}